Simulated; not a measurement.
{"formula": "Sc3Ag2Zn7", "space_group": "R-3m", "property": "relaxed structure and formation energy", "method": {"name": "r²SCAN", "program": "dft", "known_error": "On alloys and other crystals with few anions or none in our tests, it missed measured formation enthalpies by 0.05 eV per atom and volumes by 1.5% on average. Its competing phases and elements may have used any of our builds. Put on one zero, their energies agreed within 0.13 meV per atom in nine of ten, but about one magnetic run in fifty ended in another state."}, "notes": ["A learned potential took the relaxation's first steps, and DFT finished it. No distortion of lower symmetry was looked for, except any that an order of spins or orbitals brings, so the crystal may be unstable against one.", "The hull is built from a list of measured and predicted phases of these elements, in the same method. Most of those were relaxed by a learned potential and then loosely by DFT, which in a few left the potential's cell as it was.", "In our tests the cohesive energies of 22 transition metals missed by 0.4 eV per atom on average, and a compound carries its elements' errors in proportion.", "The states at the Fermi level are averaged over about 0.1 eV.", "A label such as Sc1 counts that element's sites, in the structure's order.", "The formation energy is relative to hcp Sc (ferromagnetic in r²SCAN, unlike the real metal; the moments lower that metal by about 40 meV per Sc atom), fcc Ag and hcp Zn.", "Our list of phases has no other structure of this formula, so none was compared."], "values": {"formation_energy_eV_per_atom": -0.294, "energy_above_hull_meV_per_atom": 40, "cohesive_energy_eV_per_atom": 2.64, "band_gap_eV": 0.0, "states_at_fermi_level_per_eV_per_atom": 0.61, "unenhanced_sommerfeld_coefficient_mJ_per_K2_per_mol_of_atoms": 1.45, "density_g_per_cm3": 6.68, "volume_Å3_per_atom": 16.74, "magnetic_order": "none", "dimensions_of_bonding": 3, "is_polar": false, "nearest_neighbours_Å": {"Zn–Zn": 2.56, "Ag–Zn": 2.66, "Sc–Zn": 2.98, "Sc–Ag": 3.02}, "neighbours": {"Sc1": "6 Ag at 3.02 Å, 12 Zn at 3.42 Å and 2 Sc at 3.65 Å", "Sc2": "12 Zn (6 at 2.98, 3 at 3.03 and 3 at 3.08 Å) and 4 Sc (3 at 3.25 and 1 at 3.65 Å)", "Ag": "6 Zn (3 at 2.66 and 3 at 2.69 Å), 3 Sc at 3.02 Å and 3 Ag at 3.02 Å", "Zn1": "6 Zn at 2.56 Å and 6 Sc at 3.08 Å [icosahedron]", "Zn2": "5 Zn (3 at 2.56 and 2 at 2.67 Å), 2 Ag at 2.66 and 2.69 Å and 5 Sc (2 at 2.98, 1 at 3.03 and 2 at 3.42 Å) [icosahedron]"}, "lowest_mixture_of_other_formulas": [{"formula": "ScZn3", "space_group": "Pnma", "share_of_atoms": 0.5, "formation_energy_eV_per_atom": -0.359, "structure_is_by_analogy": true}, {"formula": "Sc2Ag4Zn3", "space_group": "Fmmm", "share_of_atoms": 0.375, "formation_energy_eV_per_atom": -0.276, "structure_is_by_analogy": true}, {"formula": "ScZn2", "space_group": "P6/mmm", "share_of_atoms": 0.125, "formation_energy_eV_per_atom": -0.407, "structure_is_by_analogy": true}], "energy_above_that_mixture_meV_per_atom": 40}, "structure": {"cell": {"a": 5.223, "c": 25.497}, "sites": [["Sc", "3a", 0, 0, 0], ["Sc", "6c", 0, 0, 0.143], ["Ag", "6c", 0, 0, 0.3348], ["Zn", "3b", 0, 0, 0.5], ["Zn", "18h", 0.1631, 0.8369, 0.2468]], "relaxed_in": "r²SCAN", "before_relaxation": {"source": "a calculated one from the Alexandria database", "space_group": "R-3m", "cell": {"a": 5.282, "c": 25.759}, "sites": [["Sc", "3a", 0, 0, 0], ["Sc", "6c", 0, 0, 0.1435], ["Ag", "6c", 0, 0, 0.3349], ["Zn", "3b", 0, 0, 0.5], ["Zn", "18h", 0.1627, 0.8373, 0.2463]]}}, "notes_on_the_results": {"notes": ["No lower state came from starting with parallel or opposed spins."]}, "run_times": {"relaxation_and_ground_state": ["The learned potential PET-MAD, first guess at the structure, which DFT may not use (12 atoms): 13 s on 4 vCPUs (AMD EPYC).", "r²SCAN single point, 8 runs (12 atoms): from 9 s (200 k-points, light settings) to 24 s (196 k-points, spin-polarised, light settings) on 4 vCPUs (AMD EPYC), summing to 2.4 min.", "r²SCAN single point, 4 runs (24 atoms, spin-polarised, light settings): from 13 s (98 k-points) to 35 s (100 k-points) on 16 vCPUs (AMD EPYC), summing to 84 s.", "r²SCAN relaxation, 2 runs (12 atoms, 4 steps): 11 s (196 k-points) and 14 s (500 k-points) on 16 vCPUs (AMD EPYC).", "r²SCAN single point with band energies (12 atoms, 256 k-points, bands at 150 k-points): 15 s on 16 vCPUs (AMD EPYC).", "Together these used 43 vCPU-minutes."]}}